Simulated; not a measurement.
{"formula": "Na3Ca2NpS6", "space_group": "C2/m", "property": "orbital make-up of the electronic states", "method": {"name": "r²SCAN, with Löwdin's projections of the states", "program": "our DFT code", "known_error": "In our tests on 61 crystals, our DFT code and VASP agreed within 0.05 eV on a centre and 1 point on a share nine times in ten, but another choice of orbitals often changes a share by 10 to 60% of itself, and typically moves a centre by 0.1 eV, or by 0.3 for an early metal's d and 0.7 for a metal's p."}, "notes": ["Our DFT code projects the states on free atoms' orbitals, made orthogonal by Löwdin's method, and our own script averages over energy, so counts and shares are approximate.", "A shell's centre is the mean energy of the middle 80% of its filled states, over all its element's atoms, and its marks are the means around their 10% and 90% points. Its count includes its share of the bonds, so a formally empty shell has one too.", "Energies are from the valence-band top, and states are counted down to −12 eV, or −17 for Np 6d and S 3p. A shell may have gaps between its marks, so its centre is a mean and needn't be a level. Weight in a distant band can pull a mark far out, and the centre too.", "In reality the 5f states of Np are much changed by spin–orbit coupling and by correlation, which are left out, so their figures are only a rough guide.", "The shares of the highest filled and the lowest empty state are means over any states that are degenerate with them. Those within 0.3 eV can differ, since a flatter band nearby can outweigh that state.", "The rest of the states lies in shells that aren't named, such as most elements' outer s, or in no orbital, as between the atoms. Most metals' empty p shells aren't projected on, so their neighbours' counts and shares take in part of that weight.", "The empty d shell of Ca is projected on for the shares, and not for the counts.", "The d shells of Ca and Np are wide enough to take in part of the neighbours' states, so their weight in the filled states can be too high.", "The remaining notes are on the crystal's structure and ground state.", "A partly filled 5f shell has several states in r²SCAN, and a calculation can end in one that is up to 0.1 eV per atom above the lowest, with another gap and another ranking of the magnetic orders.", "The ground state's moments on neptunium are the spins alone, without the orbital moments that spin–orbit coupling brings. The real moments on neptunium, and their order, may be quite different, or they may vanish.", "r²SCAN puts the filled 5f levels of neptunium too high and the empty ones too low, so the real gap may be much wider than r²SCAN's.", "r²SCAN can choose the wrong magnetic order, or give one to a crystal that really has none."], "caution": "The crystal's structure or ground state is in some doubt; see the notes after the results.", "structure": {"cell": {"a": 6.965, "b": 12.014, "c": 6.961, "beta": 109.37}, "sites": [["Na", "2a", 0, 0, 0], ["Na", "4g", 0, 0.3312, 0], ["Ca", "4h", 0, 0.1674, 0.5], ["Np", "2d", 0, 0.5, 0.5], ["S", "4i", 0.2634, 0, 0.7243], ["S", "8j", 0.2344, 0.3438, 0.7305]], "relaxed_in": "r²SCAN", "starting_structure": "a calculated one from the Alexandria database"}, "values": {"filled_shells": {"Np 6d": {"electrons_per_atom": 2.6, "centre_eV": null, "lower_mark_eV": null, "upper_mark_eV": -1.8}, "Np 5f": {"electrons_per_atom": 3.9, "centre_eV": -0.99, "lower_mark_eV": -1.8, "upper_mark_eV": -0.1}, "S 3p": {"electrons_per_atom": 5.0, "centre_eV": -1.71, "lower_mark_eV": -2.8, "upper_mark_eV": -0.8}}, "shares_within_0.3_eV_of_the_valence_band_top_percent": {"Np 5f": 67, "S 3p": 30, "Ca 3d": 2, "the rest": 2}, "shares_within_0.3_eV_of_the_conduction_band_bottom_percent": {"Np 5f": 60, "S 3p": 33, "Ca 3d": 3, "the rest": 4}, "shares_of_the_highest_filled_state_percent": {"Np 5f": 61, "S 3p": 37, "Ca 3d": 1, "the rest": 1}, "shares_of_the_lowest_empty_state_percent": {"Np 5f": 69, "S 3p": 23, "Ca 3d": 2, "the rest": 6}, "other_spins_edge_below_the_valence_band_top_eV": 0.58, "other_spins_edge_above_the_conduction_band_bottom_eV": 0.89, "top_and_bottom_have_opposite_spins": false}, "ground_state": {"method": "r²SCAN", "program": "our DFT code", "energy_above_hull_meV_per_atom": 17, "magnetic_order": "ferromagnetic", "kind_of_order_is_decided_in_this_method": false}, "notes_on_the_results": {"notes": ["Part of Np 6d lies far down, among the s bands, which pull its lower mark down to −11.6 eV, and can pull its centre too, which comes out at −4.15 eV, so neither is given as a value.", "The remaining notes are on the crystal's structure and ground state.", "The magnetic order is undecided, since the states that were compared may fill their orbitals differently."]}, "run_times": {"this_property": ["Our DFT code, r²SCAN single point with density of states, 2 runs (12 atoms, 5×5×5 k-mesh, 900-point k-mesh for the density of states, spin-polarised): 63 to 78 s each on 16 vCPUs (AMD EPYC).", "Of these, the runs added for the analysis of the shells (methods run: r²SCAN) used 21 vCPU-minutes.", "Of these, the runs added for the analysis of the band edges (methods run: r²SCAN) used 17 vCPU-minutes.", "A calculation may also rest on runs that weren't added for it."]}}